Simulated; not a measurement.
{"formula": "Tl3Ca2NpSe6", "space_group": "C2/m", "property": "effective masses", "method": {"name": "r²SCAN+rVV10 without spin–orbit coupling or phonons, as the bare bands' conductivity masses, averaged over each edge's carriers at 300 K", "program": "The DFT code and BoltzTraP2 26.3.1", "known_error": "We have no test on magnets or on bands as narrow as its electrons', whose masses depend strongly on the functional, and whose real carriers often hop as small polarons."}, "notes": ["A carrier's mass is the harmonic mean over directions.", "The distance to the next band is the least at one k-point, among the states within 0.1 eV of the edge.", "The moments are held in their order, which a real crystal may have lost at 300 K. Another order, even of nearly the same energy, can halve or double a heavy mass.", "In reality an actinide's 5f bands are much changed by spin–orbit coupling and by correlation, which are left out, so the figures for any edge that is made of them are only a rough guide.", "The remaining notes are on the crystal's structure and ground state.", "A partly filled 5f shell has several states in r²SCAN, and a calculation can end in one that is up to 0.1 eV per atom above the lowest, with another gap and another ranking of the magnetic orders.", "The ground state's moments on neptunium are the spins alone, without the orbital moments that spin–orbit coupling brings. The real moments on neptunium, and their order, may be quite different, or they may vanish.", "r²SCAN puts the filled 5f levels of neptunium too high and the empty ones too low, so the real gap may be much wider than r²SCAN's.", "The ground state's band edges weren't searched for again with spin–orbit coupling, so its gap with that may be too wide. The ground state's two gaps alone don't show whether spin–orbit coupling has inverted the bands.", "r²SCAN+rVV10 can choose the wrong magnetic order, or give one to a crystal that really has none."], "caution": "Some of these results are doubtful; see the notes after them.", "values": {"electron_mass_mₑ": 5.1, "electron_masses_by_direction_mₑ": {"along b": 3.2, "at 3° from a": 5.5, "at 3° from the normal to the ab plane": 11}, "electron_density_of_states_mass_mₑ": 6.9, "effective_density_of_conduction_states_at_300_K_per_cm3": 4.5e+20, "distance_to_the_next_conduction_band_of_its_spin_eV": 0.0, "hole_mass_mₑ": 0.65, "hole_masses_by_direction_mₑ": {"at 6° from the normal to the ab plane": 0.37, "at 6° from a": 0.89, "along b": 1.2}, "hole_density_of_states_mass_mₑ": 0.73, "effective_density_of_valence_states_at_300_K_per_cm3": 1.6e+19, "distance_to_the_next_valence_band_of_its_spin_eV": 0.69}, "structure": {"cell": {"a": 7.257, "b": 12.489, "c": 7.97, "beta": 107.5}, "sites": [["Tl", "2a", 0, 0, 0], ["Tl", "4g", 0, 0.3285, 0], ["Ca", "4h", 0, 0.165, 0.5], ["Np", "2d", 0, 0.5, 0.5], ["Se", "4i", 0.2596, 0, 0.7173], ["Se", "8j", 0.225, 0.344, 0.7073]], "relaxed_in": "r²SCAN+rVV10", "starting_structure": "a calculated one from the Alexandria database"}, "ground_state": {"method": "r²SCAN+rVV10", "program": "dft", "energy_above_hull_meV_per_atom": 47, "magnetic_order": "antiferromagnetic"}, "notes_on_the_results": {"notes": ["The gap of these bands, 0.24 eV, is well under HSE06's, 0.41, so their edges may be other states than the real ones, or have other shapes.", "The magnetic cell is twice as large as the crystal's primitive cell. That folds the bands, so the next band can be the same one, brought from another wavevector."]}, "run_times": {"this_property": ["r²SCAN+rVV10 single point with band energies, 5 runs (24 atoms, 147 k-points, spin-polarised): from 5.2 min (bands at 320 k-points) to 17 min (bands at 177 k-points) on 16 vCPUs, summing to 49 min.", "BoltzTraP2, band interpolation and Boltzmann transport (24 atoms, 10 bands, 418 irreducible k-points): 5 s on 4 vCPUs (AMD EPYC).", "Together these used 13 vCPU-hours."]}}